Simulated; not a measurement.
{"formula": "SrIn2Se4", "space_group": "Fddd", "property": "point defect", "of": {"defect": "Sr on In's site", "site": ["In", "32h", 0.0883, 0.0001, 0.9458]}, "method": {"name": "HSE06 supercell at one k-point, with the atoms held where r²SCAN+rVV10 left them after a search in PBEsol, and corrected for its size", "program": "VASP 6.6.1, with our DFT code for the band gap and the permittivities, and pydefect 0.10.1 for the correction", "known_error": "This sort of defect wasn't checked systematically, but donors' levels deeper than 0.1 eV were 0.3 eV from measured ones on average, and anion vacancies' 0.5 eV; it binds localised holes less deeply than our study in r²SCAN, by up to 2 eV in the widest gaps."}, "notes": ["Only the nearest neighbours are listed, so longer bonds may be left out.", "The remaining notes are on the crystal's structure and ground state.", "The gap in r²SCAN+rVV10 is typically 20 to 30% too narrow, by our tests."], "caution": "Some of these results are doubtful; see the notes after them.", "values": {"host_band_gap_eV": 2.55, "stable_charges": [0, -1], "further_charges_may_be_stable": true, "transition_levels": [{"charges": "0/-1", "above_valence_band_eV": 0.6, "below_conduction_band_eV": 1.95}]}, "structure": {"origin_choice": 2, "cell": {"a": 13.551, "b": 21.907, "c": 21.977}, "sites": [["Sr", "8a", 0.125, 0.125, 0.125], ["Sr", "8b", 0.125, 0.125, 0.625], ["Sr", "16f", 0.125, 0.3722, 0.125], ["In", "32h", 0.0883, 0.0001, 0.9458], ["In", "32h", 0.1248, 0.2506, 0.4888], ["Se", "32h", 0.0014, 0.0901, 0.4999], ["Se", "32h", 0.0012, 0.3409, 0.2498], ["Se", "32h", 0.0094, 0.0014, 0.1577], ["Se", "32h", 0.0178, 0.2514, 0.5889]], "relaxed_in": "r²SCAN+rVV10", "starting_structure": "a calculated one from the Materials Project"}, "ground_state": {"method": "r²SCAN+rVV10", "program": "our DFT code", "energy_above_hull_meV_per_atom": 0, "magnetic_order": "none"}, "notes_on_the_results": {"notes": ["Charges from +1 to −1 were calculated, in a supercell of 56 atoms whose images lie 12.9 Å apart. There, at one mean-value k-point, away from Γ, VASP relaxed ten defect structures with PBEsol, and then, with r²SCAN+rVV10, the best at each charge that the defect held. A relaxation stops, often at its first step in the second functional, once it is predicted to gain under 4 meV more in the first or 8 meV in the second, and that gain is counted. One that runs out of steps may have up to 50 meV left. The size correction (after Kumagai and Oba) uses a static permittivity of 8.7 to 11.7 by axis. Of two sites it is on the one that is lowest at a charge of −1, by 0.15 eV in PBEsol. Its other charges were started only there, and on another site its levels may differ.", "VASP then ran HSE06 on three of the defect's structures and on the perfect cell, with the atoms held. Those are the states that were stable in r²SCAN or might become so, and the hybrid hasn't tested any other charge. The valence-band top is the perfect cell's highest level, moved by r²SCAN's step from its k-point to the true top, and the gap of 2.6 eV is HSE06's by our DFT code.", "As the Fermi level rises through the gap, the defect's charge goes from 0 to −1. (0/−1) lies 0.60 eV above the valence-band top and 1.95 eV below the conduction-band bottom. No positive state was found to be stable in the gap (but no starting structure put a second hole into the first one's distortion).", "Counting from the valence-band top, the study from r²SCAN+rVV10's energies, in the same gap, has (0/−1) at 0.82 eV. That study's energy at a charge of 0 isn't plain r²SCAN's, whose self-interaction tends to spread a carrier. The trapped hole's energy is taken from its orbital, as calculated in the same structure without that carrier.", "At a charge of −1, it has 5 Se at 2.85 to 3.28 Å and 1 In at 3.38 Å, where In had 4 Se at 2.55 to 2.63 Å and 1 In at 3.38 Å, and lies 0.5 Å off the site. At a charge of 0, with one unpaired electron and 73% of the atoms' spin on two Se, it has 5 Se at 2.82 to 3.26 Å, where In had 4 Se at 2.55 to 2.63 Å, and lies 0.6 Å off the site, and one Se atom has moved 0.7 Å away from the defect's site.", "With self-interaction taken out, the study in r²SCAN traps a hole 0.82 eV from the valence-band top, at a charge of 0. Methods can differ by half an eV or more on such a carrier, even on one structure.", "HSE06 often makes so wide a gap too narrow, by a few tenths of an eV or, in the widest, by over 2 eV, so levels may lie further from one edge or both than is given, and one just inside the true gap may be missed."]}, "run_times": {"this_property": ["Our DFT code, r²SCAN single point, 2 runs (56 atoms): 53 s (2×2×2 k-mesh) and 74 s (3×3×3 k-mesh) on 4 vCPUs (Intel Xeon 6975P-C).", "Our DFT code, r²SCAN single point with band energies, 3 runs (56 atoms): from 82 s (3×3×3 k-mesh, bands at 4 k-points) to 6.0 min (2×2×2 k-mesh, bands at 12 k-points) on 4 vCPUs, summing to 11 min.", "Our DFT code, HSE06 single point with band energies (56 atoms, 4 k-points, bands at 2 k-points): 10 min on 32 vCPUs (AMD EPYC).", "Our DFT code, r²SCAN DFPT Γ-point phonons, permittivity and Born charges with their ground state (56 atoms, 16 k-points, further k-points of its own for the field's response): 14 min on 16 vCPUs (AMD EPYC).", "pydefect, finite-size charge corrections, 19 runs: 2 to 3 s each on 4 vCPUs (Intel Xeon), summing to 41 s.", "Its runs, timed or not, include those on the perfect crystal, and the semilocal search for the defect's structures."]}}